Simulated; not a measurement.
{"title": "Mg (adatom) + Ga (top layer) → Mg (top layer) + Ga (adatom), on GaAs(110), with its path", "sort": "an adatom's exchange into the top layer", "process": "epitaxy on GaAs from the vapour, or its doping, pretreatment or contamination", "equation": "Mg (adatom) + Ga (top layer) → Mg (top layer) + Ga (adatom)", "surface": "GaAs(110): unreconstructed, and the face of cleavage rather than the usual one of growth. It is clean. Before the step it holds one adatom, in the lowest place that was found outside the top layer. The displaced atom ends wherever the lowest path that was found leaves it, which needn't be its own lowest place.", "series": [{"series": "an adatom's exchange into the top layer, as the dopant changes (its sublattice: cation sites; crystal: GaAs; face: (110); cover: none)", "what_changes": "the dopant", "here": "Mg"}, {"series": "an adatom's exchange into the top layer, as the crystal changes (dopant: Mg; its sublattice: cation sites; face: (110); cover: none)", "what_changes": "the crystal", "here": "GaAs"}], "method": {"slab": "The slab has 5 atomic layers, and was built at the bulk's r²SCAN+rVV10 lattice constants. Its lowest layer is held, as is the underside's ending of H. The top's reconstruction and cover were chosen, and weren't tested against others. For this record DFT relaxed all but the 24 held atoms of the slab's 73 (Ga₃₀MgAs₃₀H₁₂), in a periodic cell of 11.98 by 11.30 Å at 90° (1.35 nm²) that is 25 Å high.", "dft": "Plane-wave PAW DFT in our DFT code, with a cutoff of 510 eV (around which the plane waves fade out), a 2×2 mesh of k-points shifted from Γ by 0.5 and 0.5 of a step, Gaussian smearing of 0.02 eV and a dipole correction. Structures were converged on r²SCAN+rVV10's own forces, to 0.03 eV/Å unless a doubt says otherwise, by our optimiser, in which a learned potential only chooses the next point. Each energy is then a single point with a search for lower electronic states, magnetic ones included. The values in HSE06-D3(BJ), rev-vdW-DF2 and RPBE are such single points on r²SCAN+rVV10's structures, and not those methods' own minima or saddles. RPBE has no dispersion term, so can put a state that dispersion binds, as it does a large adsorbed molecule, far too high.", "search": "Paths were searched with the potential PET-MAD (PET-MAD-S 1.6, learned from r²SCAN without spin), with D3(BJ) added. It relaxed 30 chains of images to 6 given ends, and found 30 paths, repeats included. 6 of the lowest paths were then tried in DFT. The record gives one that runs downhill from the gas if there is one, and otherwise the lowest, preferring those without side reactions. Each saddle has a negative curvature in DFT, and was followed down on both sides. A lower path, or another reaction altogether, may exist.", "zero_point_terms": "They are harmonic, from the vibrations of 7 atoms at and around the reacting bonds, with all the others held. Each is for r²SCAN+rVV10's own states, and needn't suit a method whose value is between others.", "warnings": "The optimiser's points go through the program's interface for dynamics, which can warn of a trajectory's energy whenever the search jumps to an unrelated structure. A real change of electronic state at a given structure shows against its single point, and is then listed as a doubt."}, "known_errors": ["This sort of step hasn't been checked against measurements. Where 17 of our saddles' energies from the gas were set against experiments, mostly for small molecules on silicon and metals, r²SCAN+rVV10 was off by 0.38 eV on average (70% of their mean size), and too low in 16. On the same structures the error was 0.30 eV (55%) in rev-vdW-DF2, 0.28 eV (51%) in RPBE.", "In 94 random steps of this kind, a second search with two to four times the tries found a path more than 0.1 eV lower, or one with no barrier, in 6, where barriers averaged 1.0 eV. Six slower ones hadn't ended, and neither search can find a mechanism that wasn't among its routes.", "On our structures, mostly of non-metals, VASP's single points repeated 133 of r²SCAN+rVV10's barriers to 0.008 eV on average (1% of their mean size), and 159 reaction energies to 0.012 eV (1%). A finer k-mesh moved such values by under 0.01 eV on average (under 1%), and by 0.17 eV at most.", "Energies are electronic ones, extrapolated to no smearing, with no zero-point, thermal or entropy terms and no spin–orbit coupling. They hold for this slab and coverage, and the slab's size wasn't varied for this case."], "reacting_bonds": {"site_and_mechanism": "the Mg adatom takes a top Ga atom's place, and pushes it out onto the surface"}, "outcome": "Two saddles were found on the path.", "values": [{"quantity": "barrier", "definition": "The energy of saddle 2 less that of the surface before the step. It's the path's largest rise from a minimum to a later saddle.", "eV": {"r²SCAN+rVV10": 1.17, "HSE06-D3(BJ)": 1.13, "rev-vdW-DF2": 0.98, "RPBE": 1.0}, "agreement": "The slab's 3 methods with dispersion span 0.19 eV, or 16% of r²SCAN+rVV10's value.", "zero_point_term_to_add_eV": {"r²SCAN+rVV10": -0.02}}, {"quantity": "reverse barrier", "definition": "The energy of saddle 2 less that of the path's end. It's the largest such rise on the way back from the path's end.", "eV": {"r²SCAN+rVV10": 0.93, "HSE06-D3(BJ)": 0.94, "rev-vdW-DF2": 0.85, "RPBE": 0.87}, "agreement": "The slab's 3 methods with dispersion span 0.09 eV, or 10% of r²SCAN+rVV10's value.", "zero_point_term_to_add_eV": {"r²SCAN+rVV10": -0.01}}, {"quantity": "reaction energy", "definition": "The energy of the path's end less that of the surface before the step. It's negative where the step releases energy. The product is the minimum in which this path ends, and may not be the lowest.", "eV": {"r²SCAN+rVV10": 0.24, "HSE06-D3(BJ)": 0.19, "rev-vdW-DF2": 0.12, "RPBE": 0.14}, "agreement": "The slab's 3 methods with dispersion agree on the sign, and span 0.12 eV, or 50% of r²SCAN+rVV10's value. RPBE, without dispersion, has the same sign as r²SCAN+rVV10.", "zero_point_term_to_add_eV": {"r²SCAN+rVV10": -0.01}}, {"quantity": "reaction energy to the lowest product found", "definition": "The same equation's energy, to the lowest product of a separate search over sites and conformers, which a learned potential proposed and DFT relaxed. No path to that product was calculated. This case's series take this value. In it Ga5 is bonded to As2, Ga10, As1 and As22; Mg73 is bonded to As3, As17 and As2.", "eV": {"r²SCAN+rVV10": -0.4, "HSE06-D3(BJ)": -0.41, "rev-vdW-DF2": -0.37, "RPBE": -0.35}, "agreement": "The slab's 3 methods with dispersion agree on the sign, and span 0.04 eV, or 10% of r²SCAN+rVV10's value. RPBE, without dispersion, has the same sign as r²SCAN+rVV10."}], "rate_constants": {"about": "log₁₀ of rates in s⁻¹ over one saddle at one site, by harmonic transition-state theory. Each takes its method's energies, and r²SCAN+rVV10's quantum vibrations of the atoms that the zero-point terms cover, with those under 50 cm⁻¹ raised to that. The spread is that of the methods with dispersion. It isn't the whole error, since tunnelling, other paths, anharmonic motion and the other atoms' entropy are left out. None is given where a barrier is too low for the theory, or from a molecule that the method binds by under 3kT. They haven't been checked against measurements, and aren't rates of growth or etching.", "tables": [{"of": "From the surface before the step over saddle 2.", "rates": [{"celsius": 400, "log10_per_second": {"r²SCAN+rVV10": 4.5, "HSE06-D3(BJ)": 4.8, "rev-vdW-DF2": 6.0, "RPBE": 5.8}, "spread_in_decades": 1.5}, {"celsius": 550, "log10_per_second": {"r²SCAN+rVV10": 6.1, "HSE06-D3(BJ)": 6.4, "rev-vdW-DF2": 7.3, "RPBE": 7.1}, "spread_in_decades": 1.2}, {"celsius": 700, "log10_per_second": {"r²SCAN+rVV10": 7.2, "HSE06-D3(BJ)": 7.4, "rev-vdW-DF2": 8.2, "RPBE": 8.1}, "spread_in_decades": 1.0}]}, {"of": "Backwards from the path's end over saddle 2.", "rates": [{"celsius": 400, "log10_per_second": {"r²SCAN+rVV10": 5.7, "HSE06-D3(BJ)": 5.6, "rev-vdW-DF2": 6.3, "RPBE": 6.2}, "spread_in_decades": 0.7}, {"celsius": 550, "log10_per_second": {"r²SCAN+rVV10": 7.0, "HSE06-D3(BJ)": 6.9, "rev-vdW-DF2": 7.5, "RPBE": 7.4}, "spread_in_decades": 0.6}, {"celsius": 700, "log10_per_second": {"r²SCAN+rVV10": 7.9, "HSE06-D3(BJ)": 7.8, "rev-vdW-DF2": 8.3, "RPBE": 8.2}, "spread_in_decades": 0.5}]}]}, "states": {"about": "All of these are r²SCAN+rVV10's, unless a key names another method. An atom's number is its place in the cell, and a bonded neighbour is any atom within about 1.3 times the sum of the covalent radii, which at a saddle can be a mere contact. Energies count from the surface before the step, with any arriving gas far away. An imaginary wavenumber is from DFT's curvature along a direction that the optimiser's model gave, so its size is a lower limit. A slab's gap and edges are those of the whole thin slab at its k-points, surface states and underside included, so they aren't the material's own. Those points omit Γ, so they can overstate even the slab's gap, and serve only to compare states. The dipole is the whole cell's, and is positive where its positive end is on top.", "in_order": [{"state": "the surface before the step", "is": "a minimum", "energy_eV": 0.0, "bonded_neighbours_Å": {"Mg73": "Ga5 2.58, As8 2.74, As9 2.75, As17 3.20", "Ga5": "As2 2.49, As3 2.50, As17 2.57, Mg73 2.58"}, "bader_charges_e": {"Mg73": 1.39, "Ga5": 0.0}, "gap_eV": {"r²SCAN+rVV10": 1.34, "HSE06-D3(BJ)": 1.68}, "band_edges_from_the_vacuum_eV": {"r²SCAN+rVV10": {"highest_filled": -4.76, "lowest_empty": -3.43}, "HSE06-D3(BJ)": {"highest_filled": -4.9, "lowest_empty": -3.22}}, "dipole_e_Å": 0.13}, {"state": "the path's start", "is": "a minimum", "energy_eV": 0.0}, {"state": "saddle 1", "is": "a saddle", "energy_eV": 0.55, "imaginary_wavenumber_per_cm": 69, "bonded_neighbours_Å": {"Mg73": "Ga5 2.47, As8 2.63, As17 2.95, As2 3.10", "Ga5": "As3 2.43, As2 2.68, As17 2.70, Mg73 2.47"}, "bader_charges_e": {"Mg73": 1.52, "Ga5": -0.03}, "gap_eV": {"r²SCAN+rVV10": 1.04, "HSE06-D3(BJ)": 1.35}, "dipole_e_Å": 0.0, "other_bonds_since_the_reactants": "As2–Mg73 formed, and As9–Mg73 parted"}, {"state": "intermediate 1", "is": "a minimum", "energy_eV": 0.52, "other_bonds_since_the_reactants": "As2–Mg73, As16–Mg73 and Ga20–Mg73 formed, and As9–Mg73 parted"}, {"state": "saddle 2", "is": "a saddle", "energy_eV": 1.17, "imaginary_wavenumber_per_cm": 93, "bonded_neighbours_Å": {"Mg73": "As2 2.47, As17 2.53, Ga5 2.66", "Ga5": "As3 2.60, As17 2.99, Mg73 2.66"}, "bader_charges_e": {"Mg73": 1.54, "Ga5": 0.2}, "gap_eV": {"r²SCAN+rVV10": 1.17, "HSE06-D3(BJ)": 1.54}, "dipole_e_Å": -0.07, "other_bonds_since_the_reactants": "As2–Mg73 formed, and As2–Ga5, As8–Mg73 and As9–Mg73 parted"}, {"state": "the path's end", "is": "a minimum", "energy_eV": 0.24, "bonded_neighbours_Å": {"Mg73": "As2 2.55, As3 2.55, As17 2.61", "Ga5": "As9 2.78, As8 2.80, As17 3.06"}, "bader_charges_e": {"Mg73": 1.55, "Ga5": 0.37}, "gap_eV": {"r²SCAN+rVV10": 1.59, "HSE06-D3(BJ)": 1.98}, "dipole_e_Å": 0.03, "other_bonds_since_the_reactants": "As2–Mg73, As3–Mg73, Ga5–As8 and Ga5–As9 formed, and As2–Ga5, As3–Ga5, As8–Mg73 and As9–Mg73 parted"}]}, "structures": {"about": "Positions in Å of the reacting groups and the atoms that hold them, with the vacuum along +z. The slab is periodic in its plane, so two bonded atoms may be printed a cell apart. The minima and saddles are r²SCAN+rVV10's.", "the path's start": "As2 4.02 1.16 15.55; As3 7.96 1.16 15.54; Ga5 5.99 2.69 15.47; As8 4.05 6.87 15.38; As9 7.93 6.87 15.38; As17 5.99 4.04 13.28; Mg73 5.99 5.15 16.29", "saddle 1": "As2 4.07 1.26 15.54; As3 8.11 1.07 15.56; Ga5 6.32 2.71 15.66; As8 3.99 6.86 15.32; As9 8.00 6.75 15.50; As17 6.01 4.05 13.33; Mg73 4.45 4.32 15.82", "saddle 2": "As2 3.70 0.91 15.66; As3 7.87 1.34 15.52; Ga5 7.12 3.79 15.95; As8 4.00 6.73 15.44; As9 8.03 6.75 15.44; As17 6.04 4.21 13.19; Mg73 4.72 3.07 15.03", "the path's end": "As2 3.85 1.00 15.61; As3 8.13 0.99 15.61; Ga5 6.01 5.04 16.22; As8 4.06 6.87 15.39; As9 7.92 6.88 15.38; As17 5.99 4.15 13.29; Mg73 5.99 2.29 15.13"}, "run_times": ["relaxations with the learned potential PET-MAD and D3(BJ), 6 runs (73 atoms): 22 to 86 s each on 8 vCPUs (AMD EPYC).", "r²SCAN+rVV10 relaxation in our DFT code, with the learned potential PET-MAD choosing the steps, 4 runs (73 atoms): 79 to 313 s each on 16 vCPUs (AMD EPYC).", "r²SCAN+rVV10 single point in our DFT code, with a search for lower electronic states, 14 runs (73 atoms): 103 to 379 s each on 16 vCPUs (AMD EPYC, Intel Xeon).", "search for the step's paths with the learned potential PET-MAD and D3(BJ), 2 runs (73 atoms): 2,292 to 3,322 s each on 16 vCPUs (AMD EPYC).", "r²SCAN+rVV10 search for saddles and their ends in our DFT code, with the learned potential PET-MAD choosing the steps, 2 runs (73 atoms): 2,468 to 3,624 s each on 16 vCPUs (AMD EPYC, Intel Xeon).", "rev-vdW-DF2 single point in our DFT code, with a search for lower electronic states, 2 runs (73 atoms): 135 to 140 s each on 16 vCPUs (AMD EPYC).", "RPBE single point in our DFT code, with a search for lower electronic states, 2 runs (73 atoms): 63 to 155 s each on 16 vCPUs (AMD EPYC).", "HSE06-D3(BJ) single point in our DFT code, with a search for lower electronic states, 2 runs (73 atoms): 30 to 31 s each on one H200.", "rev-vdW-DF2 single points on 3 structures in our DFT code, with a search for lower electronic states, 2 runs (73 atoms): 355 to 487 s each on 16 vCPUs (AMD EPYC).", "RPBE single points on 3 structures in our DFT code, with a search for lower electronic states, 2 runs (73 atoms): 294 to 309 s each on 16 vCPUs (AMD EPYC).", "HSE06-D3(BJ) single points on 3 structures in our DFT code, with a search for lower electronic states (73 atoms): 68 s on one H200.", "r²SCAN+rVV10 force constants by finite differences in our DFT code, 7 runs (73 atoms): 512 to 1,236 s each on 16 vCPUs (AMD EPYC, Intel Xeon).", "HSE06-D3(BJ) single points on 3 structures in our DFT code, with a search for lower electronic states (73 atoms): 86 s on one H100.", "ωB97M-V single point in our DFT code, with a search for lower electronic states (73 atoms): 53 s on one H200."]}